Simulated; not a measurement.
{"formula": "CuAu3", "space_group": "Pm-3m", "property": "Seebeck coefficient against doping and temperature", "of": {"carriers": "electrons"}, "method": {"name": "Boltzmann equation at a constant relaxation time, on r²SCAN's bands with spin–orbit coupling", "program": "The DFT code and BoltzTraP2 26.3.1", "known_error": "In our tests on six undoped semimetals at 300 K, it had the wrong sign in four, and missed the measured coefficients by 9 to 177 μV/K. In later tests with the DFT code on ScAs and WSi₂, whose bands overlap by over 1 eV, it had the right signs, and missed their small coefficients by up to 7 μV/K. Our only test on a doped crystal whose bands overlap by over 0.1 eV in r²SCAN was Cu₃SbSe₄, which is really a semiconductor, and there it missed measured coefficients by up to 340 μV/K."}, "notes": ["Each mass is that of one parabolic band with as many electrons and the same conductivity or Seebeck coefficient. Those are of the electrons alone, and count the undoped crystal's own among them.", "While one sign of carrier conducts, the coefficient depends on how the relaxation time changes with energy, and not on its length. The second set of values has scattering in proportion to the density of states, which in doped crystals missed measurements by more, nearly always falling short, and sometimes had the wrong sign. Among undoped semimetals it had the measured sign in CoSi, NbP, NbAs, TaAs and ScAs, but on r²SCAN's bands not in Fe₂VAl.", "Doping only moves the Fermi level in the static crystal's bands, which is crude at 10²¹ per cm³. Phonon drag and polarons are left out, and whether the crystal can be so doped or so heated isn't calculated.", "The remaining notes are on the crystal's structure and ground state.", "A real form can lie above another if it is made at high pressure or temperature. DFT can also misrank two forms, as r²SCAN puts rutile above anatase, and hcp Co above bcc."], "caution": "Some of these results are doubtful; see the notes after them.", "values": {"seebeck_coefficient_microvolt_per_K": null}, "structure": {"cell": {"a": 4.01}, "sites": [["Cu", "1a", 0, 0, 0], ["Au", "3c", 0, 0.5, 0.5]], "relaxed_in": "r²SCAN", "starting_structure": "a measured one from the Crystallography Open Database"}, "ground_state": {"method": "r²SCAN", "program": "dft", "energy_above_hull_meV_per_atom": 13, "magnetic_order": "none"}, "notes_on_the_results": {"notes": ["The interpolation misses further points by about 19 meV, which is more than our check allows. So the figures are only a guide, and aren't counted as this crystal's values.", "The undoped crystal's own electrons and holes change the coefficient by 10 μV/K or more up to 10²¹ per cm³ at 300 K, up to 10²¹ at 600 K and up to 10²¹ at 900 K, and the second set's often at heavier doping and lower temperature too. Those values hang on the overlap, and on giving electrons and holes the same relaxation time. r²SCAN can close a real gap.", "The bands have an overlap of 2.11 eV, against an overlap of 2.05 eV without spin–orbit coupling. A narrow gap or an overlap can change much with the method, and these results with it.", "Within 0.3 eV of their bottom, the conduction bands have minima at R (one valley). Valleys with a barrier of under 15 meV between them count as one.", "BoltzTraP2 interpolated the bands from 690 k-points that symmetry leaves distinct, and misses further points in and around the overlap by about 19 meV.", "If the real crystal has a gap, even HSE06 may leave it too narrow or closed, since the structure was relaxed without one, which can move the bonds that set it.", "The undoped values hang on the overlap, and the coefficient above all on the assumption that electrons and holes have the same relaxation time.", "The highest power factor is sought among the dopings of 10¹⁷ to 10²¹ per cm³ that give the coefficient the carriers' own sign, and leave the Fermi level within 0.5 eV of the overlap. At 300 and 900 K it is still rising at one of those limits. At 300, 600 and 900 K its coefficient is under 100 μV/K in size, so the carriers' own conduction of heat would leave a poor thermoelectric.", "The remaining notes are on the crystal's structure and ground state.", "Another structure of this formula, one from Alexandria in space group P4/mmm, lies 10 meV per atom below the crystal."]}, "run_times": {"this_property": ["r²SCAN+SOC single point with band energies (4 atoms, 864 k-points, bands at 35 k-points): 9 s on 4 vCPUs (AMD EPYC).", "r²SCAN+SOC single point with band energies, 3 runs (4 atoms, 864 k-points): from 10 s (bands at 176 k-points) to 14 s (bands at 245 k-points) on 16 vCPUs (AMD EPYC), summing to 36 s.", "BoltzTraP2, band interpolation and Boltzmann transport (4 atoms, 12 bands, 690 irreducible k-points): 48 s on 4 vCPUs (Intel Xeon).", "BoltzTraP2, band interpolation and search for valleys (4 atoms, 12 bands, 690 irreducible k-points): 38 s on 4 vCPUs (Intel Xeon).", "Together these used 16 vCPU-minutes."]}}